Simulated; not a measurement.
{"formula": "RbNiBr3", "space_group": "P6_3/mmc", "property": "orbital make-up of the electronic states", "method": {"name": "r²SCAN+U+rVV10 (U = 2.4 eV on Ni), with Löwdin's projections of the states", "program": "our DFT code", "known_error": "In our tests on eleven compounds of Cr to Ni, VASP's U, which acts on other orbitals than our DFT code's, gave the d states 1 to 9 points more of the valence edge, in one made the lowest empty state another band's, and moved the d states' centre up by up to 0.4 eV and the anion's p down by up to 0.6 in the five where those were compared, while another choice of orbitals often changes a share by 10 to 60% of itself."}, "notes": ["Our DFT code projects the states on free atoms' orbitals, made orthogonal by Löwdin's method, and our own script averages over energy, so counts and shares are approximate.", "A shell's centre is the mean energy of the middle 80% of its filled states, over all its element's atoms, and its marks are the means around their 10% and 90% points. Its count includes its share of the bonds, so a formally empty shell has one too.", "Energies are from the valence-band top, and states are counted down to −12 eV, or −17 for Rb 4p and Br 4p. A shell may have gaps between its marks, so its centre is a mean and needn't be a level. Weight in a distant band can pull a mark far out, and the centre too.", "The U lowers the filled states of the shell that it acts on and raises the empty ones, so these figures depend on its size.", "The shares of the highest filled and the lowest empty state are means over any states that are degenerate with them. Those within 0.3 eV can differ, since a flatter band nearby can outweigh that state.", "The rest of the states lies in shells that aren't named, such as most elements' outer s, or in no orbital, as between the atoms. Most metals' empty p shells aren't projected on, so their neighbours' counts and shares take in part of that weight.", "These states are calculated without spin–orbit coupling, which would split Br 4p and Rb 4p.", "The remaining notes are on the crystal's structure and ground state.", "In our tests on five chlorides and bromides, the gap in r²SCAN with a U was up to 1.5 eV too narrow.", "r²SCAN+U+rVV10 can choose the wrong magnetic order, or give one to a crystal that really has none."], "values": {"filled_shells": {"Rb 4p": {"electrons_per_atom": 6.0, "centre_eV": -9.51, "lower_mark_eV": -9.6, "upper_mark_eV": -9.5}, "Ni 3d": {"electrons_per_atom": 8.3, "centre_eV": -3.31, "lower_mark_eV": -5.0, "upper_mark_eV": -1.5}, "Br 4p": {"electrons_per_atom": 5.6, "centre_eV": -1.62, "lower_mark_eV": -3.8, "upper_mark_eV": -0.3}}, "shares_within_0.3_eV_of_the_valence_band_top_percent": {"Br 4p": 91, "Ni 3d": 8, "the rest": 1}, "shares_within_0.3_eV_of_the_conduction_band_bottom_percent": {"Ni 3d": 78, "Br 4p": 19, "the rest": 3}, "shares_of_the_highest_filled_state_percent": {"Br 4p": 100}, "shares_of_the_lowest_empty_state_percent": {"Ni 3d": 81, "Br 4p": 15, "the rest": 4}}, "structure": {"cell": {"a": 7.283, "c": 6.185}, "sites": [["Rb", "2c", "1/3", "2/3", 0.25], ["Ni", "2a", 0, 0, 0], ["Br", "6h", 0.8385, 0.677, 0.25]], "relaxed_in": "r²SCAN+U+rVV10 (U = 2.4 eV on Ni)", "starting_structure": "a measured one from the Crystallography Open Database"}, "ground_state": {"method": "r²SCAN+U+rVV10", "program": "our DFT code", "energy_above_hull_meV_per_atom": 0, "magnetic_order": "antiferromagnetic"}, "notes_on_the_results": {"notes": ["The highest energy at which Rb 4p holds most of the states is −9.43 eV, and the next band begins 4.35 eV above that."]}, "run_times": {"this_property": ["Our DFT code, r²SCAN+U+rVV10 single point with density of states (20 atoms, 48 k-points, 360-point k-mesh for the density of states, spin-polarised): 70 s on 16 vCPUs (AMD EPYC)."]}}